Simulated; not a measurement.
{"formula": "Ag2VSe4", "space_group": "P-42m", "property": "Bader charges", "method": {"name": "r²SCAN+rVV10, with Bader's analysis of the density", "program": "our DFT code", "known_error": "In our tests on over 100 crystals, our DFT code's and VASP's mean charges of an element differed by 0.01 e in the median, and by about 0.3 e at most, in perchlorates, where our DFT code's match a calculation with all the electrons."}, "notes": ["A Bader charge is not an oxidation state: in a salt it's usually smaller, and in an alloy it also counts how the atoms share the space.", "Our own script averages the atoms' charges, and gives any maximum of the density on a bond between two like atoms of a non-metal or metalloid to those atoms.", "Electrons between the atoms, as in an electride, count as an atom's unless the density has a maximum there."], "structure": {"cell": {"a": 5.896, "c": 5.432}, "sites": [["Ag", "2e", 0.5, 0, 0], ["V", "1a", 0, 0, 0], ["Se", "4n", 0.2124, 0.2124, 0.2728]], "relaxed_in": "r²SCAN+rVV10", "starting_structure": "a calculated one from the Alexandria database"}, "values": {"mean_charges_e": {"Ag": 0.29, "V": 1.4, "Se": -0.49}, "mean_basin_volumes_Å3": {"Ag": 22.9, "V": 10.3, "Se": 33.2}}, "ground_state": {"method": "r²SCAN+rVV10", "program": "our DFT code", "energy_above_hull_meV_per_atom": 119, "magnetic_order": "none"}, "run_times": {"this_property": ["Our DFT code, r²SCAN+rVV10 single point with Bader charges (7 atoms, 432 k-points): 26 s on 4 vCPUs (AMD EPYC)."]}}